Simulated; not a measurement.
{"formula": "C35H24Cu2N2O14", "space_group": "P-1", "property": "orbital make-up of the electronic states", "method": {"name": "r²SCAN+rVV10, with Löwdin's projections of the states", "program": "our DFT code", "known_error": "In our tests on 61 crystals, our DFT code and VASP agreed within 0.05 eV on a centre and 1 point on a share nine times in ten, but another choice of orbitals often changes a share by 10 to 60% of itself, and typically moves a centre by 0.1 eV, or by 0.3 for an early metal's d and 0.7 for a metal's p."}, "notes": ["Our DFT code projects the states on free atoms' orbitals, made orthogonal by Löwdin's method, and our own script averages over energy, so counts and shares are approximate.", "A shell's centre is the mean energy of the middle 80% of its filled states, over all its element's atoms, and its marks are the means around their 10% and 90% points. Its count includes its share of the bonds, so a formally empty shell has one too.", "Energies are from the valence-band top, and states are counted down to −12 eV. A shell may have gaps between its marks, so its centre is a mean and needn't be a level. Weight in a distant band can pull a mark far out, and the centre too.", "The shares of the highest filled and the lowest empty state are means over any states that are degenerate with them. Those within 0.3 eV can differ, since a flatter band nearby can outweigh that state.", "The rest of the states lies in shells that aren't named, such as most elements' outer s, or in no orbital, as between the atoms. Most metals' empty p shells aren't projected on, so their neighbours' counts and shares take in part of that weight.", "The remaining notes are on the crystal's structure and ground state.", "r²SCAN binds monovalent Cu in oxides too weakly against divalent Cu and the metal, by about 0.1 eV for each Cu atom in our test against measurement. So it makes Cu₂O unstable against CuO and Cu, though the real one is stable.", "Without a U, the gap in r²SCAN+rVV10 of a compound with moments on an open d shell can be several times too narrow.", "r²SCAN+rVV10 can choose the wrong magnetic order, or give one to a crystal that really has none."], "caution": "Some of these results are doubtful; see the notes after them.", "structure": {"cell": {"a": 9.475, "b": 10.035, "c": 10.865, "alpha": 70.62, "beta": 66.12, "gamma": 63.01}, "sites": [["N", "2i", 0.148, 0.4853, 0.5073], ["H", "2i", 0.0096, 0.6026, 0.6681], ["H", "2i", -0.0011, 0.8923, 0.6259], ["H", "2i", 0.0631, 0.7084, 0.2624], ["H", "2i", 0.1842, 0.8553, 0.3021], ["H", "2i", 0.2164, 0.0888, 0.1456], ["H", "2i", 0.2638, 0.3715, 0.3445], ["H", "2i", 0.2424, 0.1996, 0.6913], ["H", "2i", 0.2522, 0.2194, 0.9043], ["H", "2i", 0.3678, 0.6668, 0.0882], ["H", "2i", 0.3897, 0.0794, 0.2714], ["H", "2i", 0.4231, 0.9514, 0.6146], ["H", "2i", 0.4033, 0.7964, 0.8452], ["Cu", "2i", 0.3748, 0.4848, 0.5029], ["C", "1a", 0, 0, 0], ["C", "2i", 0.004, 0.5571, 0.5933], ["C", "2i", 0.0516, 0.9, 0.3176], ["C", "2i", 0.0172, 0.1844, 0.7029], ["C", "2i", 0.0498, 0.9606, 0.6412], ["C", "2i", 0.1296, 0.5725, 0.9898], ["C", "2i", 0.1451, 0.4283, 0.414], ["C", "2i", 0.1881, 0.132, 0.6787], ["C", "2i", 0.2208, 0.9066, 0.6182], ["C", "2i", 0.2898, 0.9937, 0.6354], ["C", "2i", 0.3077, 0.1419, 0.0953], ["C", "2i", 0.3272, 0.215, 0.9599], ["C", "2i", 0.329, 0.7559, 0.5762], ["C", "2i", 0.405, 0.1371, 0.1654], ["C", "2i", 0.4448, 0.2834, 0.8934], ["C", "2i", 0.4575, 0.7216, 0.036], ["C", "2i", 0.4647, 0.3634, 0.7482], ["C", "2i", 0.478, 0.7941, 0.9002], ["O", "2i", 0.0278, 0.8863, 0.9726], ["O", "2i", 0.0947, 0.5985, 0.8912], ["O", "2i", 0.1641, 0.5472, 0.0885], ["O", "2i", 0.2591, 0.6836, 0.561], ["O", "2i", 0.3636, 0.3762, 0.6929], ["O", "2i", 0.4182, 0.5872, 0.3094], ["O", "2i", 0.483, 0.7109, 0.5586]], "relaxed_in": "r²SCAN+rVV10", "starting_structure": "a measured one from the Crystallography Open Database"}, "values": {"filled_shells": {"N 2p": {"electrons_per_atom": 3.2, "centre_eV": -5.0, "lower_mark_eV": -8.8, "upper_mark_eV": -1.7}, "H 1s": {"electrons_per_atom": 0.7, "centre_eV": -6.3, "lower_mark_eV": -10.2, "upper_mark_eV": -3.6}, "Cu 3d": {"electrons_per_atom": 9.2, "centre_eV": -2.47, "lower_mark_eV": -4.9, "upper_mark_eV": -0.8}, "C 2p": {"electrons_per_atom": 2.6, "centre_eV": -5.54, "lower_mark_eV": -9.8, "upper_mark_eV": -1.7}, "O 2p": {"electrons_per_atom": 4.6, "centre_eV": -5.34, "lower_mark_eV": -8.8, "upper_mark_eV": -2.0}}, "shares_within_0.3_eV_of_the_valence_band_top_percent": {"Cu 3d": 65, "N 2p": 13, "O 2p": 10, "C 2p": 3, "H 1s": 1, "the rest": 8}, "shares_within_0.3_eV_of_the_conduction_band_bottom_percent": {"Cu 3d": 62, "O 2p": 30, "C 2p": 3, "the rest": 5}, "shares_of_the_highest_filled_state_percent": {"Cu 3d": 60, "N 2p": 15, "O 2p": 10, "C 2p": 4, "H 1s": 2, "the rest": 8}, "shares_of_the_lowest_empty_state_percent": {"Cu 3d": 62, "O 2p": 29, "C 2p": 3, "the rest": 5}}, "ground_state": {"method": "r²SCAN+rVV10", "program": "our DFT code", "energy_above_hull_meV_per_atom": 213, "magnetic_order": "antiferromagnetic"}, "notes_on_the_results": {"notes": ["What a shell has below the lowest energy that is counted, as in the 2s bands of N, O and F, is left out, so its count can be short. That limit may run through a band here, so the marks and centres of H 1s may depend on it."]}, "run_times": {"this_property": ["Our DFT code, r²SCAN+rVV10 single point with density of states (77 atoms, 3×3×3 k-mesh, 294-point k-mesh for the density of states, spin-polarised): 20 min on 16 vCPUs (AMD EPYC)."]}}